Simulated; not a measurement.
{"series": "Guests on Y's site in Y2O3 (Ia-3)", "what_changes": "the guest", "about": "These values are gathered from the members' own records, and the series may have further members that aren't given here. A pair of members is compared in the methods that have both. The methods disagree on it if two put it in opposite orders, each by more than any stated margin, and it's otherwise too close to tell if one is within that margin. Signs are counted likewise. A percentage is null where the mean size is within the margin. Agreement between methods doesn't show that they're right.", "quantities": [{"quantity": "formation energy from the elements at 0 K, with the Fermi level in mid-gap, in eV", "methods_and_checks": ["The guest comes from its element at 0 K, and any atom that it replaces returns to its own, so no compound limits their chemical potentials. The Fermi level is in the middle of HSE06's gap, and each method has its own lowest charge there. The elements have r²SCAN's structures and magnetic orders in each method, but for weak moments and moves worth under 0.05 eV, and any change that r²SCAN found in a larger supercell is added in each. Unless it's noted otherwise, the r²SCAN and rev-vdW-DF2 values are VASP's, shifted by our DFT code's difference from it on single points in r²SCAN. The HSE06 value comes from the same code and supercells as its levels, with no dispersion forces. The rev-vdW-DF2 value comes from single points in VASP on r²SCAN's structures and spins, at each charge within 0.5 eV of the lowest in r²SCAN. HSE06's and rev-vdW-DF2's formation energies haven't been checked against measurements."], "members": [{"member": "Li", "note": "HSE06's value rests on elemental Y, and a hybrid is poorly suited to a metal with partly filled d bands.", "r²SCAN": 6.52, "HSE06": 6.54, "rev-vdW-DF2": 5.98}, {"member": "Be", "note": "HSE06's value rests on elemental Y, and a hybrid is poorly suited to a metal with partly filled d bands. In DD-RSH-CAM a state came from a start with a further trapped hole, which r²SCAN wasn't given.", "r²SCAN": 5.5, "HSE06": 5.4, "rev-vdW-DF2": 5.15}, {"member": "B", "note": "HSE06's value rests on elemental Y, and a hybrid is poorly suited to a metal with partly filled d bands.", "r²SCAN": 5.56, "HSE06": 5.27, "rev-vdW-DF2": 5.38}, {"member": "C", "note": "HSE06's value rests on elemental Y, and a hybrid is poorly suited to a metal with partly filled d bands.", "r²SCAN": 9.12, "HSE06": 8.64, "rev-vdW-DF2": 8.82}, {"member": "Na", "note": "HSE06's value rests on elemental Y, and a hybrid is poorly suited to a metal with partly filled d bands.", "r²SCAN": 6.46, "HSE06": 6.54, "rev-vdW-DF2": 6.06}, {"member": "Mg", "note": "HSE06's value rests on elemental Y, and a hybrid is poorly suited to a metal with partly filled d bands.", "r²SCAN": 4.03, "HSE06": 4.18, "rev-vdW-DF2": 3.69}, {"member": "Al", "note": "HSE06's value rests on elemental Y, and a hybrid is poorly suited to a metal with partly filled d bands.", "r²SCAN": 3.17, "HSE06": 3.3, "rev-vdW-DF2": 2.97}, {"member": "Si", "note": "HSE06's value rests on elemental Y, and a hybrid is poorly suited to a metal with partly filled d bands. It was also given starting structures that our other runs suggested, which other members may have lacked.", "r²SCAN": 3.53, "HSE06": 3.46, "rev-vdW-DF2": 3.56}, {"member": "P", "note": "HSE06's value rests on elemental Y, and a hybrid is poorly suited to a metal with partly filled d bands.", "r²SCAN": 5.32, "HSE06": 4.96, "rev-vdW-DF2": 5.56}, {"member": "K", "note": "HSE06's value rests on elemental Y, and a hybrid is poorly suited to a metal with partly filled d bands. In DD-RSH-CAM a state came from a start with a further trapped hole, which r²SCAN wasn't given.", "r²SCAN": 6.94, "HSE06": 7.06, "rev-vdW-DF2": 6.42}, {"member": "Ca", "note": "HSE06's value rests on elemental Y, and a hybrid is poorly suited to a metal with partly filled d bands.", "r²SCAN": 2.48, "HSE06": 2.63, "rev-vdW-DF2": 2.17}, {"member": "Sc", "note": "HSE06's value rests on elemental Sc and Y, and a hybrid is poorly suited to a metal with partly filled d bands.", "r²SCAN": 0.32, "HSE06": 0.27, "rev-vdW-DF2": 0.31}, {"member": "Ti", "note": "HSE06's value rests on elemental Ti and Y, and a hybrid is poorly suited to a metal with partly filled d bands.", "r²SCAN": 1.29, "HSE06": 1.29, "rev-vdW-DF2": 1.39}, {"member": "V", "note": "The charge in mid-gap is +1 in r²SCAN, 0 in HSE06, +1 in rev-vdW-DF2. HSE06's value rests on elemental V and Y, and a hybrid is poorly suited to a metal with partly filled d bands.", "r²SCAN": 3.82, "HSE06": 3.29, "rev-vdW-DF2": 4.07}, {"member": "Mn", "note": "It was also given starting structures that our other runs suggested, which other members may have lacked.", "r²SCAN": 5.38, "rev-vdW-DF2": 5.79}, {"member": "Fe", "note": "HSE06's value rests on elemental Fe and Y, and a hybrid is poorly suited to a magnetic metal.", "r²SCAN": 6.52, "HSE06": 5.92, "rev-vdW-DF2": 6.91}, {"member": "Co", "note": "HSE06's value rests on elemental Co and Y, and a hybrid is poorly suited to a magnetic metal. It has no larger supercell.", "r²SCAN": 7.75, "HSE06": 6.59, "rev-vdW-DF2": 8.29}, {"member": "Cu", "note": "HSE06's value rests on elemental Y, and a hybrid is poorly suited to a metal with partly filled d bands. It was also given starting structures that our other runs suggested, which other members may have lacked.", "r²SCAN": 9.07, "HSE06": 8.76, "rev-vdW-DF2": 8.88}, {"member": "Zn", "note": "HSE06's value rests on elemental Y, and a hybrid is poorly suited to a metal with partly filled d bands.", "r²SCAN": 6.92, "HSE06": 6.88, "rev-vdW-DF2": 6.62}, {"member": "Ga", "note": "HSE06's value rests on elemental Y, and a hybrid is poorly suited to a metal with partly filled d bands.", "r²SCAN": 5.71, "HSE06": 5.75, "rev-vdW-DF2": 5.55}, {"member": "Ge", "note": "HSE06's value rests on elemental Y, and a hybrid is poorly suited to a metal with partly filled d bands.", "r²SCAN": 6.44, "HSE06": 6.42, "rev-vdW-DF2": 6.24}, {"member": "As", "r²SCAN": 7.7, "rev-vdW-DF2": 7.09}, {"member": "Sr", "note": "HSE06's value rests on elemental Y, and a hybrid is poorly suited to a metal with partly filled d bands.", "r²SCAN": 3.06, "HSE06": 3.17, "rev-vdW-DF2": 2.75}, {"member": "Zr", "note": "HSE06's value rests on elemental Y and Zr, and a hybrid is poorly suited to a metal with partly filled d bands.", "r²SCAN": -0.35, "HSE06": -0.36, "rev-vdW-DF2": -0.16}, {"member": "Nb", "note": "HSE06's value rests on elemental Nb and Y, and a hybrid is poorly suited to a metal with partly filled d bands.", "r²SCAN": 1.9, "HSE06": 1.91, "rev-vdW-DF2": 2.09}, {"member": "Mo", "note": "The charge in mid-gap is +1 in r²SCAN, +1 in HSE06, +2 in rev-vdW-DF2. HSE06's value rests on elemental Mo and Y, and a hybrid is poorly suited to a metal with partly filled d bands.", "r²SCAN": 5.3, "HSE06": 5.22, "rev-vdW-DF2": 5.49}, {"member": "Ru", "note": "HSE06's value rests on elemental Ru and Y, and a hybrid is poorly suited to a metal with partly filled d bands. It has no larger supercell.", "r²SCAN": 8.15, "HSE06": 7.91, "rev-vdW-DF2": 8.38}, {"member": "Pd", "note": "The charge in mid-gap is −1 in r²SCAN, −1 in HSE06, 0 in rev-vdW-DF2. HSE06's value rests on elemental Pd and Y, and a hybrid is poorly suited to a metal with partly filled d bands.", "r²SCAN": 9.36, "HSE06": 9.1, "rev-vdW-DF2": 9.3}, {"member": "Ag", "note": "HSE06's value rests on elemental Y, and a hybrid is poorly suited to a metal with partly filled d bands.", "r²SCAN": 9.54, "HSE06": 9.45, "rev-vdW-DF2": 9.08}, {"member": "Cd", "note": "HSE06's value rests on elemental Y, and a hybrid is poorly suited to a metal with partly filled d bands.", "r²SCAN": 6.8, "HSE06": 6.93, "rev-vdW-DF2": 6.62}, {"member": "In", "note": "HSE06's value rests on elemental Y, and a hybrid is poorly suited to a metal with partly filled d bands.", "r²SCAN": 5.34, "HSE06": 5.55, "rev-vdW-DF2": 5.42}, {"member": "Sn", "note": "HSE06's value rests on elemental Y, and a hybrid is poorly suited to a metal with partly filled d bands.", "r²SCAN": 5.34, "HSE06": 5.45, "rev-vdW-DF2": 5.34}, {"member": "Sb", "note": "It was also given starting structures that our other runs suggested, which other members may have lacked.", "r²SCAN": 6.49, "rev-vdW-DF2": 6.69}, {"member": "Ba", "note": "HSE06's value rests on elemental Y, and a hybrid is poorly suited to a metal with partly filled d bands.", "r²SCAN": 4.09, "HSE06": 4.14, "rev-vdW-DF2": 3.69}, {"member": "La", "note": "HSE06's value rests on elemental La and Y, and a hybrid is poorly suited to a metal with partly filled d bands.", "r²SCAN": 0.8, "HSE06": 0.77, "rev-vdW-DF2": 0.75}, {"member": "Ce", "note": "HSE06's value rests on elemental Ce and Y, and a hybrid is poorly suited to a metal with partly filled d bands.", "r²SCAN": 0.05, "HSE06": -0.42, "rev-vdW-DF2": 0.23}, {"member": "Gd", "note": "HSE06's value rests on elemental Y, and a hybrid is poorly suited to a metal with partly filled d bands. The shift of VASP's values is 0.24 eV upwards. The 4f electrons of Gd are held in the core, in the metal too, which may move all these values alike by some tenths of an eV. Its 4f electrons are held in the core.", "r²SCAN": 0.33, "HSE06": 0.37, "rev-vdW-DF2": 0.4}, {"member": "Er", "note": "HSE06's value rests on elemental Y, and a hybrid is poorly suited to a metal with partly filled d bands. The shift of VASP's values is 0.29 eV upwards. The 4f electrons of Er are held in the core, in the metal too, which may move all these values alike by some tenths of an eV. Its 4f electrons are held in the core.", "r²SCAN": 0.11, "HSE06": 0.19, "rev-vdW-DF2": 0.19}, {"member": "Hf", "note": "HSE06's value rests on elemental Hf and Y, and a hybrid is poorly suited to a metal with partly filled d bands.", "r²SCAN": -0.56, "HSE06": -0.52, "rev-vdW-DF2": -0.32}, {"member": "Ta", "note": "HSE06's value rests on elemental Ta and Y, and a hybrid is poorly suited to a metal with partly filled d bands.", "r²SCAN": 1.1, "HSE06": 1.06, "rev-vdW-DF2": 1.36}, {"member": "W", "note": "HSE06's value rests on elemental W and Y, and a hybrid is poorly suited to a metal with partly filled d bands. The shift of VASP's values is 0.32 eV downwards.", "r²SCAN": 4.88, "HSE06": 4.95, "rev-vdW-DF2": 5.0}, {"member": "Ir", "r²SCAN": 9.09, "rev-vdW-DF2": 8.97}, {"member": "Pt", "note": "HSE06's value rests on elemental Pt and Y, and a hybrid is poorly suited to a metal with partly filled d bands.", "r²SCAN": 9.81, "HSE06": 9.53, "rev-vdW-DF2": 9.49}, {"member": "Au", "note": "HSE06's value rests on elemental Y, and a hybrid is poorly suited to a metal with partly filled d bands.", "r²SCAN": 10.29, "HSE06": 10.3, "rev-vdW-DF2": 9.77}, {"member": "Pb", "note": "HSE06's value rests on elemental Y, and a hybrid is poorly suited to a metal with partly filled d bands.", "r²SCAN": 7.36, "HSE06": 7.53, "rev-vdW-DF2": 6.89}, {"member": "Bi", "note": "HSE06's value rests on elemental Y, and a hybrid is poorly suited to a metal with partly filled d bands. It was also given starting structures that our other runs suggested, which other members may have lacked.", "r²SCAN": 6.77, "HSE06": 6.86, "rev-vdW-DF2": 6.28}], "agreement": {"margin": 0.1, "all methods": {"on_each_member's_sign": {"agree": 45, "disagree": 1}, "on_each_pair's_order": {"agree": 958, "disagree": 37, "too_close_to_tell": 40}}, "rev-vdW-DF2 against r²SCAN": {"on_each_member's_sign": {"agree": 45, "disagree": 0, "too_close_to_tell": 1}, "on_each_pair's_order": {"agree": 973, "disagree": 19, "too_close_to_tell": 43}, "mean_difference": -0.087, "mean_absolute_difference_as_percent_of_the_mean_size": 5.1, "mean_absolute_difference_in_changes_between_members_as_percent_of_their_mean_size": 9.7}, "HSE06 against r²SCAN": {"on_each_member's_sign": {"agree": 41, "disagree": 0, "too_close_to_tell": 1}, "on_each_pair's_order": {"agree": 821, "disagree": 9, "too_close_to_tell": 31}, "mean_difference": -0.0881, "mean_absolute_difference_as_percent_of_the_mean_size": 3.5, "mean_absolute_difference_in_changes_between_members_as_percent_of_their_mean_size": 7.4}}}, {"quantity": "its charge with the Fermi level in mid-gap", "methods_and_checks": ["Each member is one guest atom in a supercell at one k-point, corrected for the cell's size, and usually by a larger cell in r²SCAN, which in narrow gaps has four. With VASP its structures were searched for in PBEsol and relaxed in r²SCAN, with rVV10 where that is named. The hybrids HSE06 and DD-RSH-CAM, in our DFT code, start mainly from those and from each other's, and r²SCAN's levels are set against HSE06's band edges, so the three aren't independent. Spin–orbit coupling is left out. Where an element has several sites, members may be on different ones. A value that isn't settled is left out, and the members' own records have further doubts. On 104 measured levels r²SCAN was 14% of the gap off on average, which passed our mark. It missed on 3d metals on a site and in Ge. On 105 measured levels HSE06 was 13% of the gap off on average, which passed our mark. It missed on 3d metals on a site, on interstitials and in Ge. On 98 measured levels DD-RSH-CAM was 16% of the gap off on average, which passed our mark. It missed on 3d metals on a site, on interstitials, in Ge, on single acceptors, on interstitial hydrogen and on 3d metals. The tests of the method as it's run here weren't blind: the calculation, and our rules for which values count, were refined after results on those cases had been seen, though nothing was fitted to them. In earlier blind tests against measurement, all three passed our mark on hydrogen and missed it on single donors, and r²SCAN passed it on 3d metals and missed it on single acceptors. In the tallies, a charge of 0 or two equal charges count as too close to tell."], "members": [{"member": "Li", "r²SCAN": -2.0, "HSE06": -2.0}, {"member": "Be", "note": "In DD-RSH-CAM a state came from a start with a further trapped hole, which r²SCAN wasn't given.", "r²SCAN": -1.0, "HSE06": -1.0}, {"member": "B", "r²SCAN": 0.0, "HSE06": 0.0, "DD-RSH-CAM": 0.0}, {"member": "C", "r²SCAN": 1.0, "HSE06": 1.0, "DD-RSH-CAM": 1.0}, {"member": "Na", "r²SCAN": -2.0, "HSE06": -2.0, "DD-RSH-CAM": -2.0}, {"member": "Mg", "r²SCAN": -1.0, "HSE06": -1.0, "DD-RSH-CAM": -1.0}, {"member": "Al", "r²SCAN": 0.0, "HSE06": 0.0, "DD-RSH-CAM": 0.0}, {"member": "Si", "note": "It was also given starting structures that our other runs suggested, which other members may have lacked.", "r²SCAN": 1.0, "HSE06": 1.0, "DD-RSH-CAM": 1.0}, {"member": "P", "r²SCAN": 2.0, "HSE06": 2.0, "DD-RSH-CAM": 2.0}, {"member": "K", "note": "In DD-RSH-CAM a state came from a start with a further trapped hole, which r²SCAN wasn't given.", "r²SCAN": -2.0, "HSE06": -2.0, "DD-RSH-CAM": -2.0}, {"member": "Ca", "r²SCAN": -1.0, "HSE06": -1.0, "DD-RSH-CAM": -1.0}, {"member": "Sc", "r²SCAN": 0.0, "HSE06": 0.0, "DD-RSH-CAM": 0.0}, {"member": "Ti", "r²SCAN": 1.0, "HSE06": 1.0}, {"member": "V", "r²SCAN": 1.0, "HSE06": 0.0, "DD-RSH-CAM": 0.0}, {"member": "Mn", "note": "It was also given starting structures that our other runs suggested, which other members may have lacked.", "r²SCAN": 0.0}, {"member": "Fe", "r²SCAN": 0.0, "HSE06": 0.0, "DD-RSH-CAM": 0.0}, {"member": "Co", "note": "It has no larger supercell.", "r²SCAN": -1.0, "HSE06": -1.0}, {"member": "Cu", "note": "It was also given starting structures that our other runs suggested, which other members may have lacked.", "r²SCAN": -1.0, "HSE06": -1.0, "DD-RSH-CAM": -1.0}, {"member": "Zn", "r²SCAN": -1.0, "HSE06": -1.0, "DD-RSH-CAM": -1.0}, {"member": "Ga", "r²SCAN": 0.0, "HSE06": 0.0, "DD-RSH-CAM": 0.0}, {"member": "Ge", "r²SCAN": 1.0, "HSE06": 1.0, "DD-RSH-CAM": 1.0}, {"member": "As", "r²SCAN": 0.0}, {"member": "Sr", "r²SCAN": -1.0, "HSE06": -1.0, "DD-RSH-CAM": -1.0}, {"member": "Zr", "r²SCAN": 1.0, "HSE06": 1.0, "DD-RSH-CAM": 1.0}, {"member": "Nb", "r²SCAN": 2.0, "HSE06": 2.0}, {"member": "Mo", "r²SCAN": 1.0, "HSE06": 1.0, "DD-RSH-CAM": 1.0}, {"member": "Ru", "note": "It has no larger supercell.", "r²SCAN": 1.0, "HSE06": 1.0, "DD-RSH-CAM": 1.0}, {"member": "Pd", "r²SCAN": -1.0, "HSE06": -1.0, "DD-RSH-CAM": -1.0}, {"member": "Ag", "r²SCAN": -2.0, "HSE06": -2.0, "DD-RSH-CAM": -2.0}, {"member": "Cd", "r²SCAN": -1.0, "HSE06": -1.0, "DD-RSH-CAM": -1.0}, {"member": "In", "r²SCAN": 0.0, "HSE06": 0.0, "DD-RSH-CAM": 0.0}, {"member": "Sn", "r²SCAN": 1.0, "HSE06": 1.0, "DD-RSH-CAM": 1.0}, {"member": "Sb", "note": "It was also given starting structures that our other runs suggested, which other members may have lacked.", "r²SCAN": 2.0, "DD-RSH-CAM": 2.0}, {"member": "Ba", "r²SCAN": -1.0, "HSE06": -1.0, "DD-RSH-CAM": -1.0}, {"member": "La", "r²SCAN": 0.0, "HSE06": 0.0, "DD-RSH-CAM": 0.0}, {"member": "Ce", "r²SCAN": 1.0, "HSE06": 1.0, "DD-RSH-CAM": 1.0}, {"member": "Gd", "note": "Its 4f electrons are held in the core.", "r²SCAN": 0.0, "HSE06": 0.0, "DD-RSH-CAM": 0.0}, {"member": "Er", "note": "Its 4f electrons are held in the core.", "r²SCAN": 0.0, "HSE06": 0.0, "DD-RSH-CAM": 0.0}, {"member": "Hf", "r²SCAN": 1.0, "HSE06": 1.0, "DD-RSH-CAM": 1.0}, {"member": "Ta", "r²SCAN": 2.0, "HSE06": 2.0, "DD-RSH-CAM": 2.0}, {"member": "W", "r²SCAN": 2.0, "HSE06": 2.0, "DD-RSH-CAM": 3.0}, {"member": "Ir", "r²SCAN": 0.0}, {"member": "Pt", "r²SCAN": -1.0, "HSE06": -1.0, "DD-RSH-CAM": -1.0}, {"member": "Au", "r²SCAN": -2.0, "HSE06": -2.0}, {"member": "Pb", "r²SCAN": -1.0, "HSE06": -1.0, "DD-RSH-CAM": 1.0}, {"member": "Bi", "note": "It was also given starting structures that our other runs suggested, which other members may have lacked.", "r²SCAN": 0.0, "HSE06": 0.0}], "agreement": {"all methods": {"on_each_member's_sign": {"agree": 31, "disagree": 1, "too_close_to_tell": 11}, "on_each_pair's_order": {"agree": 682, "disagree": 10, "too_close_to_tell": 204}}, "HSE06 against r²SCAN": {"on_each_member's_sign": {"agree": 31, "disagree": 0, "too_close_to_tell": 11}, "on_each_pair's_order": {"agree": 669, "disagree": 0, "too_close_to_tell": 192}, "mean_difference": -0.0238, "mean_absolute_difference_as_percent_of_the_mean_size": 2.4, "mean_absolute_difference_in_changes_between_members_as_percent_of_their_mean_size": 3.5}, "DD-RSH-CAM against r²SCAN": {"on_each_member's_sign": {"agree": 25, "disagree": 1, "too_close_to_tell": 10}, "on_each_pair's_order": {"agree": 467, "disagree": 10, "too_close_to_tell": 153}, "mean_difference": 0.0556, "mean_absolute_difference_as_percent_of_the_mean_size": 11.8, "mean_absolute_difference_in_changes_between_members_as_percent_of_their_mean_size": 16.5}}}, {"quantity": "the distance from the guest to its nearest atom at that charge, in Å", "methods_and_checks": ["It is VASP's, in the first supercell, after a search in PBEsol, and wasn't checked against measurement. Each functional relaxes from the last one's structure, and stops once it's predicted to gain under 8 meV more (16 in r²SCAN, after its first step), so distances may be a few hundredths of an Å off its own minimum, or still the last one's."], "members": [{"member": "Li", "r²SCAN": 2.14}, {"member": "Be", "note": "In DD-RSH-CAM a state came from a start with a further trapped hole, which r²SCAN wasn't given.", "r²SCAN": 1.6}, {"member": "B", "r²SCAN": 1.39}, {"member": "C", "r²SCAN": 1.28}, {"member": "Na", "r²SCAN": 2.44}, {"member": "Mg", "r²SCAN": 2.17}, {"member": "Al", "r²SCAN": 2.03}, {"member": "Si", "note": "It was also given starting structures that our other runs suggested, which other members may have lacked.", "r²SCAN": 1.69}, {"member": "P", "r²SCAN": 1.57}, {"member": "K", "note": "In DD-RSH-CAM a state came from a start with a further trapped hole, which r²SCAN wasn't given.", "r²SCAN": 2.58}, {"member": "Ca", "r²SCAN": 2.37}, {"member": "Sc", "r²SCAN": 2.17}, {"member": "Ti", "r²SCAN": 2.02}, {"member": "V", "r²SCAN": 1.89}, {"member": "Mn", "note": "It was also given starting structures that our other runs suggested, which other members may have lacked.", "r²SCAN": 2.02}, {"member": "Fe", "r²SCAN": 2.13}, {"member": "Co", "note": "It has no larger supercell.", "r²SCAN": 2.21}, {"member": "Cu", "note": "It was also given starting structures that our other runs suggested, which other members may have lacked.", "r²SCAN": 2.1}, {"member": "Zn", "r²SCAN": 2.06}, {"member": "Ga", "r²SCAN": 2.1}, {"member": "Ge", "r²SCAN": 1.99}, {"member": "As", "r²SCAN": 1.9}, {"member": "Sr", "r²SCAN": 2.46}, {"member": "Zr", "r²SCAN": 2.14}, {"member": "Nb", "r²SCAN": 2.03}, {"member": "Mo", "r²SCAN": 2.08}, {"member": "Ru", "note": "It has no larger supercell.", "r²SCAN": 2.07}, {"member": "Pd", "r²SCAN": 2.33}, {"member": "Ag", "r²SCAN": 2.48}, {"member": "Cd", "r²SCAN": 2.37}, {"member": "In", "r²SCAN": 2.23}, {"member": "Sn", "r²SCAN": 2.12}, {"member": "Sb", "note": "It was also given starting structures that our other runs suggested, which other members may have lacked.", "r²SCAN": 2.03}, {"member": "Ba", "r²SCAN": 2.56}, {"member": "La", "r²SCAN": 2.39}, {"member": "Ce", "r²SCAN": 2.26}, {"member": "Gd", "note": "Its 4f electrons are held in the core.", "r²SCAN": 2.27}, {"member": "Er", "note": "Its 4f electrons are held in the core.", "r²SCAN": 2.23}, {"member": "Hf", "r²SCAN": 2.09}, {"member": "Ta", "r²SCAN": 1.99}, {"member": "W", "r²SCAN": 2.02}, {"member": "Ir", "r²SCAN": 2.15}, {"member": "Pt", "r²SCAN": 2.01}, {"member": "Au", "r²SCAN": 2.03}, {"member": "Pb", "r²SCAN": 2.49}, {"member": "Bi", "note": "It was also given starting structures that our other runs suggested, which other members may have lacked.", "r²SCAN": 2.37}]}, {"quantity": "the acceptor level, at which it turns negative, in eV above the valence-band top", "methods_and_checks": ["Each member is one guest atom in a supercell at one k-point, corrected for the cell's size, and usually by a larger cell in r²SCAN, which in narrow gaps has four. With VASP its structures were searched for in PBEsol and relaxed in r²SCAN, with rVV10 where that is named. The hybrids HSE06 and DD-RSH-CAM, in our DFT code, start mainly from those and from each other's, and r²SCAN's levels are set against HSE06's band edges, so the three aren't independent. Spin–orbit coupling is left out. Where an element has several sites, members may be on different ones. A value that isn't settled is left out, and the members' own records have further doubts. On 104 measured levels r²SCAN was 14% of the gap off on average, which passed our mark. It missed on 3d metals on a site and in Ge. On 105 measured levels HSE06 was 13% of the gap off on average, which passed our mark. It missed on 3d metals on a site, on interstitials and in Ge. On 98 measured levels DD-RSH-CAM was 16% of the gap off on average, which passed our mark. It missed on 3d metals on a site, on interstitials, in Ge, on single acceptors, on interstitial hydrogen and on 3d metals. The tests of the method as it's run here weren't blind: the calculation, and our rules for which values count, were refined after results on those cases had been seen, though nothing was fitted to them. In earlier blind tests against measurement, all three passed our mark on hydrogen and missed it on single donors, and r²SCAN passed it on 3d metals and missed it on single acceptors. A level in the gap is never negative, so the tally of signs says nothing here."], "members": [{"member": "Be", "note": "It rests on a trapped carrier's orbital in r²SCAN. It isn't settled in HSE06. In DD-RSH-CAM a state came from a start with a further trapped hole, which r²SCAN wasn't given.", "r²SCAN": 1.53, "DD-RSH-CAM": 2.55}, {"member": "B", "note": "None is counted, though there may be one, in r²SCAN. It isn't settled in HSE06 and DD-RSH-CAM."}, {"member": "C", "note": "It is (+1/−1) in each method.", "r²SCAN": 3.55, "HSE06": 3.72, "DD-RSH-CAM": 4.87}, {"member": "Mg", "note": "It is (+1/−1) in HSE06. It rests on a trapped carrier's orbital in r²SCAN.", "r²SCAN": 1.34, "HSE06": 1.19, "DD-RSH-CAM": 2.29}, {"member": "Al", "note": "None is counted, though there may be one, in r²SCAN. It isn't settled in HSE06 and DD-RSH-CAM."}, {"member": "Si", "note": "It is (+1/−1) in each method. It was also given starting structures that our other runs suggested, which other members may have lacked.", "r²SCAN": 4.64, "HSE06": 4.65, "DD-RSH-CAM": 5.74}, {"member": "P", "note": "None is counted, though there may be one, in each method."}, {"member": "K", "note": "It is (+1/−1) in HSE06. It isn't settled in r²SCAN. In DD-RSH-CAM a state came from a start with a further trapped hole, which r²SCAN wasn't given.", "HSE06": 0.93, "DD-RSH-CAM": 2.24}, {"member": "Ca", "note": "It is (+1/−1) in HSE06 and DD-RSH-CAM. It rests on a trapped carrier's orbital in r²SCAN.", "r²SCAN": 1.0, "HSE06": 0.83, "DD-RSH-CAM": 1.91}, {"member": "Sc", "note": "None was found in r²SCAN. None is counted, though there may be one, in HSE06. It isn't settled in DD-RSH-CAM."}, {"member": "Ti", "r²SCAN": 5.26, "HSE06": 5.24, "DD-RSH-CAM": 6.24}, {"member": "V", "r²SCAN": 4.39, "HSE06": 4.29, "DD-RSH-CAM": 5.16}, {"member": "Mn", "note": "It isn't settled in HSE06 and DD-RSH-CAM. It was also given starting structures that our other runs suggested, which other members may have lacked.", "r²SCAN": 3.06}, {"member": "Fe", "r²SCAN": 3.64, "HSE06": 3.3, "DD-RSH-CAM": 4.65}, {"member": "Co", "note": "It isn't settled in DD-RSH-CAM. It has no larger supercell.", "r²SCAN": 2.42, "HSE06": 2.05}, {"member": "Cu", "note": "It is (+1/−1) in DD-RSH-CAM. It was also given starting structures that our other runs suggested, which other members may have lacked.", "r²SCAN": 2.17, "HSE06": 1.56, "DD-RSH-CAM": 2.15}, {"member": "Zn", "note": "It is (+1/−1) in HSE06. It rests on a trapped carrier's orbital in r²SCAN.", "r²SCAN": 1.43, "HSE06": 1.18, "DD-RSH-CAM": 2.39}, {"member": "Ga", "note": "It is (0/−2) in each method.", "r²SCAN": 4.69, "HSE06": 4.62, "DD-RSH-CAM": 5.74}, {"member": "Ge", "note": "It is (+1/−1) in each method.", "r²SCAN": 3.62, "HSE06": 3.57, "DD-RSH-CAM": 4.64}, {"member": "As", "note": "It is (0/−2) in each method.", "r²SCAN": 4.38, "HSE06": 4.44, "DD-RSH-CAM": 5.59}, {"member": "Sr", "note": "It is (+1/−1) in HSE06 and DD-RSH-CAM. It rests on a trapped carrier's orbital in r²SCAN.", "r²SCAN": 1.03, "HSE06": 0.85, "DD-RSH-CAM": 1.93}, {"member": "Zr", "note": "None is counted, though there may be one, in r²SCAN.", "HSE06": 5.43, "DD-RSH-CAM": 6.53}, {"member": "Nb", "r²SCAN": 5.01, "HSE06": 5.05, "DD-RSH-CAM": 6.05}, {"member": "Mo", "r²SCAN": 5.43, "HSE06": 5.54, "DD-RSH-CAM": 6.67}, {"member": "Ru", "note": "It has no larger supercell.", "r²SCAN": 3.88, "HSE06": 3.83, "DD-RSH-CAM": 4.79}, {"member": "Pd", "r²SCAN": 2.69, "HSE06": 2.47, "DD-RSH-CAM": 2.94}, {"member": "Ag", "r²SCAN": 2.03, "HSE06": 1.72, "DD-RSH-CAM": 2.46}, {"member": "In", "note": "It is (0/−2) in each method.", "r²SCAN": 4.81, "HSE06": 4.79, "DD-RSH-CAM": 5.9}, {"member": "Sn", "note": "It is (+1/−1) in each method.", "r²SCAN": 4.01, "HSE06": 4.0, "DD-RSH-CAM": 5.17}, {"member": "Sb", "note": "It is (0/−2) in each method. It was also given starting structures that our other runs suggested, which other members may have lacked.", "r²SCAN": 4.62, "HSE06": 4.6, "DD-RSH-CAM": 5.63}, {"member": "Ba", "note": "It rests on a trapped carrier's orbital in r²SCAN.", "r²SCAN": 1.14, "HSE06": 0.77, "DD-RSH-CAM": 1.98}, {"member": "La", "r²SCAN": 5.29, "HSE06": 5.33, "DD-RSH-CAM": 6.36}, {"member": "Ce", "r²SCAN": 5.33, "HSE06": 5.38, "DD-RSH-CAM": 6.4}, {"member": "Gd", "note": "None is counted, though there may be one, in r²SCAN. It isn't settled in HSE06 and DD-RSH-CAM. Its 4f electrons are held in the core."}, {"member": "Er", "note": "None is counted, though there may be one, in r²SCAN. It isn't settled in HSE06 and DD-RSH-CAM. Its 4f electrons are held in the core."}, {"member": "Ta", "r²SCAN": 5.15, "HSE06": 5.2, "DD-RSH-CAM": 6.26}, {"member": "W", "r²SCAN": 5.43, "HSE06": 5.55, "DD-RSH-CAM": 6.65}, {"member": "Ir", "note": "It isn't settled in r²SCAN and HSE06.", "DD-RSH-CAM": 5.38}, {"member": "Pt", "r²SCAN": 2.64, "HSE06": 2.53, "DD-RSH-CAM": 3.51}, {"member": "Au", "note": "It is (0/−2) in each method.", "r²SCAN": 2.79, "HSE06": 2.76, "DD-RSH-CAM": 3.67}, {"member": "Pb", "note": "It is (+1/−1) in each method.", "r²SCAN": 2.59, "HSE06": 2.6, "DD-RSH-CAM": 3.7}, {"member": "Bi", "note": "It is (0/−2) in each method. It was also given starting structures that our other runs suggested, which other members may have lacked.", "r²SCAN": 4.74, "HSE06": 4.69, "DD-RSH-CAM": 5.67}], "agreement": {"margin": 0.05, "all methods": {"on_each_member's_sign": {"agree": 34, "disagree": 0}, "on_each_pair's_order": {"agree": 523, "disagree": 14, "too_close_to_tell": 19}}, "r²SCAN against DD-RSH-CAM": {"on_each_member's_sign": {"agree": 31, "disagree": 0}, "on_each_pair's_order": {"agree": 438, "disagree": 10, "too_close_to_tell": 17}, "mean_difference": -0.949, "mean_absolute_difference_as_percent_of_the_mean_size": 21.1, "mean_absolute_difference_in_changes_between_members_as_percent_of_their_mean_size": 14.2}, "HSE06 against DD-RSH-CAM": {"on_each_member's_sign": {"agree": 32, "disagree": 0}, "on_each_pair's_order": {"agree": 473, "disagree": 6, "too_close_to_tell": 17}, "mean_difference": -1.04, "mean_absolute_difference_as_percent_of_the_mean_size": 22.8, "mean_absolute_difference_in_changes_between_members_as_percent_of_their_mean_size": 9.5}}}, {"quantity": "the donor level, at which it stops being positive, in eV below the conduction-band bottom", "methods_and_checks": ["Each member is one guest atom in a supercell at one k-point, corrected for the cell's size, and usually by a larger cell in r²SCAN, which in narrow gaps has four. With VASP its structures were searched for in PBEsol and relaxed in r²SCAN, with rVV10 where that is named. The hybrids HSE06 and DD-RSH-CAM, in our DFT code, start mainly from those and from each other's, and r²SCAN's levels are set against HSE06's band edges, so the three aren't independent. Spin–orbit coupling is left out. Where an element has several sites, members may be on different ones. A value that isn't settled is left out, and the members' own records have further doubts. On 104 measured levels r²SCAN was 14% of the gap off on average, which passed our mark. It missed on 3d metals on a site and in Ge. On 105 measured levels HSE06 was 13% of the gap off on average, which passed our mark. It missed on 3d metals on a site, on interstitials and in Ge. On 98 measured levels DD-RSH-CAM was 16% of the gap off on average, which passed our mark. It missed on 3d metals on a site, on interstitials, in Ge, on single acceptors, on interstitial hydrogen and on 3d metals. The tests of the method as it's run here weren't blind: the calculation, and our rules for which values count, were refined after results on those cases had been seen, though nothing was fitted to them. In earlier blind tests against measurement, all three passed our mark on hydrogen and missed it on single donors, and r²SCAN passed it on 3d metals and missed it on single acceptors. A level in the gap is never negative, so the tally of signs says nothing here."], "members": [{"member": "B", "note": "It rests on a trapped carrier's orbital in r²SCAN.", "r²SCAN": 4.28, "HSE06": 4.65, "DD-RSH-CAM": 4.69}, {"member": "C", "note": "It is (+1/−1) in each method.", "r²SCAN": 2.1, "HSE06": 1.93, "DD-RSH-CAM": 2.21}, {"member": "Mg", "note": "It is (+1/−1) in HSE06. It isn't settled in r²SCAN.", "HSE06": 4.46, "DD-RSH-CAM": 4.81}, {"member": "Al", "note": "It is (+2/0) in HSE06 and DD-RSH-CAM. It rests on a trapped carrier's orbital in r²SCAN.", "r²SCAN": 4.58, "HSE06": 4.76, "DD-RSH-CAM": 4.91}, {"member": "Si", "note": "It is (+1/−1) in each method. It was also given starting structures that our other runs suggested, which other members may have lacked.", "r²SCAN": 1.01, "HSE06": 1.0, "DD-RSH-CAM": 1.35}, {"member": "P", "note": "It is (+2/0) in each method.", "r²SCAN": 1.94, "HSE06": 1.86, "DD-RSH-CAM": 2.09}, {"member": "K", "note": "It is (+1/−1) in HSE06. None is counted, though there may be one, in r²SCAN. In DD-RSH-CAM a state came from a start with a further trapped hole, which r²SCAN wasn't given.", "HSE06": 4.72, "DD-RSH-CAM": 5.08}, {"member": "Ca", "note": "It is (+1/−1) in HSE06 and DD-RSH-CAM. It isn't settled in r²SCAN.", "HSE06": 4.83, "DD-RSH-CAM": 5.17}, {"member": "Sc", "note": "None was found in r²SCAN. None is counted, though there may be one, in HSE06. It isn't settled in DD-RSH-CAM."}, {"member": "Ti", "r²SCAN": 1.67, "HSE06": 2.0, "DD-RSH-CAM": 2.79}, {"member": "V", "r²SCAN": 2.72, "HSE06": 3.0, "DD-RSH-CAM": 4.12}, {"member": "Mn", "note": "It isn't settled in HSE06 and DD-RSH-CAM. It was also given starting structures that our other runs suggested, which other members may have lacked.", "r²SCAN": 3.19}, {"member": "Fe", "r²SCAN": 4.2, "HSE06": 4.74, "DD-RSH-CAM": 5.34}, {"member": "Co", "note": "It isn't settled in DD-RSH-CAM. It has no larger supercell.", "r²SCAN": 4.15, "HSE06": 4.92}, {"member": "Cu", "note": "It is (+2/0) in HSE06. It is (+1/−1) in DD-RSH-CAM. It was also given starting structures that our other runs suggested, which other members may have lacked.", "r²SCAN": 4.74, "HSE06": 4.93, "DD-RSH-CAM": 4.93}, {"member": "Zn", "note": "It is (+1/−1) in HSE06. It isn't settled in r²SCAN.", "HSE06": 4.47, "DD-RSH-CAM": 4.88}, {"member": "Ga", "note": "It rests on a trapped carrier's orbital in r²SCAN. It isn't settled in HSE06 and DD-RSH-CAM.", "r²SCAN": 4.75}, {"member": "Ge", "note": "It is (+1/−1) in each method.", "r²SCAN": 2.04, "HSE06": 2.09, "DD-RSH-CAM": 2.44}, {"member": "As", "note": "It is (+2/0) in each method.", "r²SCAN": 3.17, "HSE06": 3.2, "DD-RSH-CAM": 3.6}, {"member": "Sr", "note": "It is (+1/−1) in HSE06 and DD-RSH-CAM. It isn't settled in r²SCAN.", "HSE06": 4.81, "DD-RSH-CAM": 5.15}, {"member": "Zr", "note": "It isn't settled in r²SCAN.", "HSE06": 0.61, "DD-RSH-CAM": 0.96}, {"member": "Nb", "r²SCAN": 1.13, "HSE06": 1.18, "DD-RSH-CAM": 1.66}, {"member": "Mo", "r²SCAN": 2.34, "HSE06": 2.43, "DD-RSH-CAM": 3.07}, {"member": "Ru", "note": "It has no larger supercell.", "r²SCAN": 2.6, "HSE06": 2.77, "DD-RSH-CAM": 3.33}, {"member": "Pd", "r²SCAN": 3.25, "HSE06": 3.46, "DD-RSH-CAM": 4.25}, {"member": "Ag", "r²SCAN": 4.39, "HSE06": 4.64, "DD-RSH-CAM": 5.18}, {"member": "In", "note": "None was found in r²SCAN. None is counted, though there may be one, in HSE06. It isn't settled in DD-RSH-CAM."}, {"member": "Sn", "note": "It is (+1/−1) in each method.", "r²SCAN": 1.64, "HSE06": 1.65, "DD-RSH-CAM": 1.91}, {"member": "Sb", "note": "It is (+2/0) in each method. It was also given starting structures that our other runs suggested, which other members may have lacked.", "r²SCAN": 2.51, "HSE06": 2.52, "DD-RSH-CAM": 2.79}, {"member": "Ba", "note": "None is counted, though there may be one, in r²SCAN.", "HSE06": 5.14, "DD-RSH-CAM": 5.27}, {"member": "La", "note": "None was found in r²SCAN. It isn't settled in HSE06 and DD-RSH-CAM."}, {"member": "Ce", "r²SCAN": 2.22, "HSE06": 2.54, "DD-RSH-CAM": 2.94}, {"member": "Gd", "note": "None is counted, though there may be one, in r²SCAN. It isn't settled in HSE06 and DD-RSH-CAM. Its 4f electrons are held in the core."}, {"member": "Er", "note": "None is counted, though there may be one, in r²SCAN. It isn't settled in HSE06 and DD-RSH-CAM. Its 4f electrons are held in the core."}, {"member": "Ta", "note": "It is (+2/0) in r²SCAN.", "r²SCAN": 1.03, "HSE06": 0.99, "DD-RSH-CAM": 1.35}, {"member": "W", "r²SCAN": 1.62, "HSE06": 1.57, "DD-RSH-CAM": 2.13}, {"member": "Ir", "r²SCAN": 3.05, "HSE06": 3.08, "DD-RSH-CAM": 3.64}, {"member": "Pt", "r²SCAN": 3.06, "HSE06": 3.12, "DD-RSH-CAM": 3.84}, {"member": "Au", "note": "It rests on a trapped carrier's orbital in r²SCAN.", "r²SCAN": 4.23, "HSE06": 4.61, "DD-RSH-CAM": 4.88}, {"member": "Pb", "note": "It is (+1/−1) in each method.", "r²SCAN": 3.07, "HSE06": 3.05, "DD-RSH-CAM": 3.38}, {"member": "Bi", "note": "It is (+2/0) in each method. It was also given starting structures that our other runs suggested, which other members may have lacked.", "r²SCAN": 3.91, "HSE06": 3.85, "DD-RSH-CAM": 4.16}], "agreement": {"margin": 0.05, "all methods": {"on_each_member's_sign": {"agree": 34, "disagree": 0}, "on_each_pair's_order": {"agree": 491, "disagree": 33, "too_close_to_tell": 30}}, "DD-RSH-CAM against HSE06": {"on_each_member's_sign": {"agree": 33, "disagree": 0}, "on_each_pair's_order": {"agree": 480, "disagree": 21, "too_close_to_tell": 27}, "mean_difference": 0.413, "mean_absolute_difference_as_percent_of_the_mean_size": 13.0, "mean_absolute_difference_in_changes_between_members_as_percent_of_their_mean_size": 15.4}, "r²SCAN against HSE06": {"on_each_member's_sign": {"agree": 27, "disagree": 0}, "on_each_pair's_order": {"agree": 325, "disagree": 10, "too_close_to_tell": 16}, "mean_difference": -0.144, "mean_absolute_difference_as_percent_of_the_mean_size": 5.9, "mean_absolute_difference_in_changes_between_members_as_percent_of_their_mean_size": 15.5}}}]}